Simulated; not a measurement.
{"material": "amorphous Si₀.₈Zn₀.₂O₁.₈ on monolayer WSe₂", "family": "amorphous insulators on monolayer channels", "design": {"channel": "WSe2", "host": "Si", "guest": "Zn", "share": 0.2, "nitrogen": 0}, "what": "one periodic stack of amorphous Si₀.₈Zn₀.₂O₁.₈ and monolayer WSe₂, with two interfaces", "formula": "W12Zn10H8O94Se24Si40", "method": "A stack is periodic, with one perfect trigonal prismatic sheet of 12 formula units between the two faces of a film of the insulator. The film was melted and quenched alone by the learned potential PET-MAD, with every mass set to 25 u, and four hydrogens on each face, which extra anions balance (two H₂O in an oxide). Restraints kept it within 21 Å, the anions apart, and each hydrogen on an anion near its face. That potential, with D3's dispersion, laid the sheet on the film and set the stack's height. Then r²SCAN+rVV10 relaxed its atoms for up to about eight steps at Γ, and r²SCAN at one other k-point lined up the sheet and the film's middle by the potentials at their atoms. The insulator's edges are medians over 6 cells of the glass alone, which PET-MAD quenched and r²SCAN relaxed. They are from PBE0 with 1/ε∞ of exact exchange, in one snapshot of PET-MAD's zero-point and 300 K vibrations. The sheet is cut from the 2H crystal, as r²SCAN+rVV10 relaxes that. Its edges are the free sheet's in HSE06, each moved as spin–orbit coupling moves r²SCAN's. The code is our DFT code, but for the crystal, the spin–orbit shifts and the glass's ε∞, which are VASP's.", "check_against_measurements": {"summary": "This method failed its check, against 20 barriers for holes by photoemission on MoS₂ and WS₂ of one or more layers. A change of insulator was 1.31 eV off (root mean square), where 0.5 was allowed and predicting no change gives 1.28. The values were 1.0 eV off, and the worst, one each of TiO₂ and ZnO, 2.5 eV. Three changes of channel on silica were 0.95 eV off, against 0.57. Six conduction edges by internal photoemission were from 0.4 eV too low to 1.4 eV too high. These figures are from before hydrogen was tethered to the anions in the melt. The channel's gap, which the barrier for electrons subtracts, is unchecked, as are the density, the permittivity and the bonds.", "properties": {}}, "caveats": ["The barriers rest on the dipoles of the film's faces, which the potential and the assumed amount of hydrogen set, and the standard errors leave that out. The potential feels no long-range field, and nothing keeps a film unpolarised. So a stack's barriers are for the film's middle, between faces whose own can differ by 2 eV. An insulator that is grown on a sheet may meet it quite differently, and its screening of the sheet's gap isn't included.", "A stack has a gap if r²SCAN gives it over 0.3 eV at its one k-point. The others are averaged in, and the mean is unsound if they are the majority.", "By our own rule, a cell is partly crystallised if its cations' strongest Bragg peak is over half a perfect crystal's. Glassy ones have 0.15 to 0.4 of it, and some lie between.", "The hybrid's gaps of these glasses can miss those of real films by about 2 eV either way. Silica's is 9.9 eV against a measured 8.9 (Afanas'ev and Stesmans, 2000).", "The quick quench leaves defects in some films, such as molecules of water, or silicon with under four anions."], "against_photoemission": "This very pair wasn't compared. In the check's SiO₂ on multilayer WSe₂, the insulator's conduction edge over the channel's valence edge is 0.41 eV below one group's measured value. This design may miss by another amount.", "this_stack": {"electron_barrier_ev": 2.305, "hole_barrier_ev": 4.213, "r2scan_gap_at_one_k_point_ev": 2.207}, "mean_of_all_stacks": {"electron_barrier_ev": 1.628, "hole_barrier_ev": 4.891, "percent_with_a_gap": 100.0}, "partly_crystallised": false, "strongest_bragg_peak_of_the_cations": 0.212, "closest_pair_across_without_hydrogen": {"atoms": "Se–O", "angstrom": 2.83}, "hydrogens_on_no_anion": 0, "oxygens_with_two_or_more_hydrogens": 1, "silicons_with_under_four_anions": 0, "quench_ps": 14.1, "structure_from_learned_potential": {"lattice_angstrom": [[11.424, 0.0, 0.0], [-5.712, 9.894, 0.0], [0.0, 0.0, 28.226]], "sites_fractional": [["W", 0.1533, 0.6567, 0.0538], ["Se", 0.8199, 0.3226, 0.995], ["Se", 0.8212, 0.3261, 0.1122], ["W", 0.3205, 0.9909, 0.0538], ["Se", 0.9877, 0.6569, 0.994], ["Se", 0.9863, 0.658, 0.1121], ["W", 0.1547, 0.157, 0.0533], ["Se", 0.8185, 0.8241, 0.9936], ["Se", 0.8206, 0.8227, 0.1122], ["W", 0.3207, 0.49, 0.0546], ["Se", 0.9873, 0.157, 0.9948], ["Se", 0.9894, 0.1568, 0.112], ["W", 0.4869, 0.8231, 0.0548], ["Se", 0.1545, 0.4899, 0.9955], ["Se", 0.1532, 0.4904, 0.113], ["W", 0.4871, 0.3247, 0.0545], ["Se", 0.155, 0.9908, 0.9941], ["Se", 0.1512, 0.9877, 0.1113], ["W", 0.6533, 0.6567, 0.0535], ["Se", 0.3217, 0.3249, 0.9949], ["Se", 0.3194, 0.3222, 0.1135], ["W", 0.8217, 0.9901, 0.054], ["Se", 0.4855, 0.6568, 0.9954], ["Se", 0.4879, 0.6569, 0.1134], ["W", 0.6535, 0.1578, 0.0546], ["Se", 0.3217, 0.8241, 0.9955], ["Se", 0.3192, 0.8236, 0.113], ["W", 0.8201, 0.4914, 0.0531], ["Se", 0.4877, 0.1588, 0.9959], ["Se", 0.4858, 0.157, 0.1136], ["W", 0.9857, 0.8229, 0.0524], ["Se", 0.6525, 0.4898, 0.9945], ["Se", 0.6551, 0.4919, 0.1128], ["W", 0.9877, 0.3237, 0.0539], ["Se", 0.6543, 0.9901, 0.9969], ["Se", 0.655, 0.9908, 0.1131], ["O", 0.8597, 0.1814, 0.2021], ["O", 0.3518, 0.0098, 0.4818], ["O", 0.1187, 0.2247, 0.4338], ["Si", 0.6522, 0.2409, 0.5754], ["O", 0.7322, 0.0126, 0.2731], ["O", 0.448, 0.4405, 0.6393], ["O", 0.9386, 0.112, 0.8168], ["Si", 0.5597, 0.1807, 0.3708], ["O", 0.1541, 0.1781, 0.6142], ["O", 0.3223, 0.8838, 0.5672], ["Si", 0.3871, 0.5017, 0.5358], ["O", 0.7634, 0.8197, 0.5289], ["O", 0.9915, 0.0941, 0.2537], ["Si", 0.0528, 0.0673, 0.8196], ["O", 0.0215, 0.7216, 0.8197], ["O", 0.2514, 0.7702, 0.6567], ["Zn", 0.0102, 0.7788, 0.4426], ["Si", 0.4193, 0.9414, 0.8716], ["Si", 0.57, 0.0081, 0.7007], ["O", 0.6455, 0.0942, 0.748], ["Si", 0.0776, 0.5699, 0.4557], ["O", 0.9465, 0.1899, 0.6537], ["O", 0.3932, 0.2726, 0.7392], ["O", 0.0935, 0.9652, 0.2993], ["O", 0.7315, 0.4691, 0.8696], ["O", 0.8718, 0.7646, 0.3347], ["O", 0.1745, 0.9563, 0.6185], ["Si", 0.3059, 0.57, 0.4028], ["O", 0.0011, 0.0045, 0.3796], ["O", 0.3545, 0.6093, 0.3477], ["Si", 0.1504, 0.0555, 0.585], ["O", 0.0581, 0.5626, 0.8888], ["O", 0.4852, 0.8845, 0.4984], ["O", 0.4886, 0.9896, 0.2731], ["O", 0.1265, 0.4931, 0.8086], ["Si", 0.1032, 0.2322, 0.6579], ["Si", 0.6132, 0.3698, 0.2853], ["O", 0.1399, 0.1828, 0.707], ["O", 0.27, 0.5201, 0.8828], ["Zn", 0.1355, 0.7477, 0.8758], ["O", 0.1488, 0.7353, 0.451], ["O", 0.6469, 0.4471, 0.7245], ["O", 0.1102, 0.8489, 0.3786], ["O", 0.347, 0.2415, 0.4585], ["O", 0.1499, 0.5189, 0.4164], ["Zn", 0.284, 0.8957, 0.4144], ["O", 0.0085, 0.9794, 0.5566], ["Si", 0.2494, 0.2624, 0.7484], ["Zn", 0.7363, 0.8616, 0.8782], ["Si", 0.5384, 0.3617, 0.766], ["O", 0.5493, 0.1051, 0.5459], ["O", 0.6113, 0.6618, 0.3555], ["O", 0.3892, 0.7844, 0.872], ["O", 0.5159, 0.688, 0.2721], ["O", 0.7621, 0.2038, 0.8295], ["Si", 0.7978, 0.4336, 0.4001], ["O", 0.5895, 0.2669, 0.7933], ["Si", 0.8686, 0.1664, 0.8542], ["O", 0.0764, 0.0411, 0.8749], ["Si", 0.5094, 0.7013, 0.3292], ["Si", 0.2761, 0.0985, 0.4873], ["O", 0.6904, 0.0061, 0.6705], ["Si", 0.7887, 0.8479, 0.4725], ["Si", 0.0208, 0.8944, 0.3488], ["O", 0.2632, 0.4109, 0.7526], ["O", 0.7809, 0.0406, 0.8902], ["O", 0.9153, 0.2573, 0.2918], ["Si", 0.344, 0.4999, 0.6375], ["Si", 0.426, 0.9671, 0.5263], ["Si", 0.5436, 0.4232, 0.5993], ["O", 0.8047, 0.007, 0.5905], ["O", 0.4603, 0.853, 0.7161], ["O", 0.3428, 0.4535, 0.4156], ["O", 0.8444, 0.8023, 0.6159], ["O", 0.6735, 0.1432, 0.3365], ["O", 0.7495, 0.3597, 0.541], ["O", 0.6841, 0.5297, 0.298], ["O", 0.8587, 0.6347, 0.6754], ["O", 0.3953, 0.632, 0.8039], ["O", 0.6472, 0.8226, 0.4502], ["Si", 0.1103, 0.4669, 0.868], ["O", 0.1942, 0.3947, 0.6565], ["Si", 0.5005, 0.767, 0.4736], ["O", 0.897, 0.0087, 0.4632], ["O", 0.5221, 0.4522, 0.8053], ["Si", 0.915, 0.7729, 0.8057], ["O", 0.7446, 0.2023, 0.6097], ["Si", 0.6225, 0.1451, 0.7978], ["O", 0.3925, 0.7131, 0.4301], ["O", 0.192, 0.1842, 0.7979], ["O", 0.4979, 0.0745, 0.6722], ["O", 0.8656, 0.402, 0.3538], ["O", 0.4382, 0.039, 0.3834], ["Si", 0.3334, 0.7258, 0.691], ["Si", 0.8524, 0.9026, 0.5742], ["O", 0.5368, 0.2726, 0.3314], ["O", 0.9988, 0.9294, 0.7895], ["O", 0.8928, 0.4942, 0.7426], ["O", 0.2641, 0.3919, 0.5031], ["O", 0.3935, 0.6354, 0.6683], ["O", 0.9539, 0.8592, 0.2196], ["O", 0.9591, 0.6514, 0.5888], ["Si", 0.2696, 0.3294, 0.4527], ["O", 0.5504, 0.2849, 0.6027], ["O", 0.8199, 0.6775, 0.7636], ["O", 0.7335, 0.3335, 0.2722], ["O", 0.4685, 0.6416, 0.5071], ["O", 0.8427, 0.7582, 0.4479], ["Zn", 0.3577, 0.2059, 0.2249], ["Si", 0.0332, 0.0622, 0.4334], ["Zn", 0.1491, 0.7672, 0.5995], ["Si", 0.7955, 0.1033, 0.6309], ["O", 0.2628, 0.1213, 0.5424], ["O", 0.2732, 0.9262, 0.8809], ["Zn", 0.0405, 0.5929, 0.779], ["O", 0.6961, 0.546, 0.6021], ["O", 0.1924, 0.0757, 0.2157], ["Si", 0.2616, 0.5385, 0.7735], ["Si", 0.8078, 0.2934, 0.3125], ["O", 0.9161, 0.5034, 0.4383], ["Si", 0.4072, 0.6552, 0.861], ["Si", 0.0588, 0.9979, 0.2471], ["O", 0.482, 0.4386, 0.5489], ["O", 0.4944, 0.0158, 0.8229], ["Si", 0.607, 0.9909, 0.3051], ["Si", 0.8773, 0.1338, 0.2541], ["O", 0.5281, 0.0251, 0.9133], ["O", 0.1295, 0.0079, 0.4595], ["Si", 0.7307, 0.6272, 0.3452], ["O", 0.7452, 0.5363, 0.3862], ["Si", 0.8412, 0.6591, 0.6206], ["Si", 0.8059, 0.5603, 0.7259], ["O", 0.9967, 0.308, 0.8765], ["O", 0.6644, 0.284, 0.4103], ["Zn", 0.3476, 0.981, 0.6365], ["O", 0.5165, 0.3411, 0.241], ["O", 0.5566, 0.8612, 0.3382], ["O", 0.8119, 0.759, 0.8492], ["O", 0.2326, 0.6294, 0.7357], ["O", 0.5563, 0.6859, 0.8776], ["Zn", 0.9231, 0.4964, 0.5462], ["O", 0.3285, 0.5326, 0.5828], ["Zn", 0.642, 0.5847, 0.8445], ["O", 0.073, 0.5301, 0.5097], ["H", 0.3977, 0.9231, 0.2816], ["H", 0.5115, 0.6074, 0.2597], ["H", 0.8891, 0.7868, 0.2391], ["H", 0.8032, 0.2214, 0.1993], ["H", 0.8268, 0.5021, 0.8752], ["H", 0.6995, 0.3921, 0.8483], ["H", 0.1511, 0.025, 0.88], ["H", 0.6192, 0.0423, 0.9064]]}, "structure_after_r2scan": {"lattice_angstrom": [[11.424, 0.0, 0.0], [-5.712, 9.894, 0.0], [0.0, 0.0, 28.226]], "sites_fractional": [["W", 0.1169, 0.6043, 0.053], ["Se", 0.783, 0.2699, 0.9937], ["Se", 0.7833, 0.2721, 0.111], ["W", 0.2832, 0.9376, 0.0535], ["Se", 0.9508, 0.6048, 0.9935], ["Se", 0.9502, 0.6049, 0.1119], ["W", 0.1185, 0.1039, 0.0529], ["Se", 0.7834, 0.7716, 0.9933], ["Se", 0.784, 0.7708, 0.1121], ["W", 0.2838, 0.438, 0.0536], ["Se", 0.9521, 0.1043, 0.9936], ["Se", 0.9529, 0.1034, 0.1117], ["W", 0.4505, 0.7708, 0.0537], ["Se", 0.1174, 0.4374, 0.9942], ["Se", 0.116, 0.4373, 0.1124], ["W", 0.451, 0.2724, 0.0538], ["Se", 0.118, 0.9375, 0.9935], ["Se", 0.1164, 0.9367, 0.1122], ["W", 0.6169, 0.6046, 0.0529], ["Se", 0.285, 0.2722, 0.9941], ["Se", 0.2842, 0.2712, 0.1129], ["W", 0.7851, 0.9379, 0.0532], ["Se", 0.4493, 0.604, 0.9943], ["Se", 0.4511, 0.6045, 0.1127], ["W", 0.6158, 0.1035, 0.0532], ["Se", 0.2842, 0.7715, 0.9941], ["Se", 0.2832, 0.7705, 0.1125], ["W", 0.7836, 0.4388, 0.0525], ["Se", 0.449, 0.1058, 0.9951], ["Se", 0.4499, 0.1044, 0.1129], ["W", 0.9506, 0.7714, 0.0527], ["Se", 0.616, 0.4375, 0.9937], ["Se", 0.6187, 0.4396, 0.1124], ["W", 0.9509, 0.2701, 0.0529], ["Se", 0.6176, 0.9364, 0.9949], ["Se", 0.6183, 0.9381, 0.1126], ["O", 0.8859, 0.1891, 0.2011], ["O", 0.3641, 0.0214, 0.4826], ["O", 0.1314, 0.2343, 0.4329], ["Si", 0.665, 0.2521, 0.5751], ["O", 0.6971, 0.0314, 0.2637], ["O", 0.4628, 0.4541, 0.6386], ["O", 0.9529, 0.1278, 0.8177], ["Si", 0.5595, 0.1938, 0.3727], ["O", 0.1673, 0.1919, 0.6143], ["O", 0.3321, 0.8938, 0.5672], ["Si", 0.4005, 0.512, 0.535], ["O", 0.7762, 0.8343, 0.5292], ["O", 0.9412, 0.0536, 0.2634], ["Si", 0.0676, 0.0839, 0.8206], ["O", 0.0277, 0.7367, 0.8246], ["O", 0.2683, 0.7856, 0.6565], ["Zn", 0.0123, 0.7795, 0.4394], ["Si", 0.4373, 0.9603, 0.8718], ["Si", 0.5862, 0.0239, 0.7003], ["O", 0.6611, 0.1107, 0.7474], ["Si", 0.0848, 0.5788, 0.4545], ["O", 0.9623, 0.2061, 0.654], ["O", 0.4078, 0.2885, 0.7397], ["O", 0.098, 0.9698, 0.2973], ["O", 0.744, 0.4898, 0.8727], ["O", 0.8759, 0.7729, 0.3339], ["O", 0.1899, 0.9713, 0.6189], ["Si", 0.3157, 0.5808, 0.4021], ["O", 0.013, 0.0128, 0.3791], ["O", 0.3624, 0.6221, 0.3472], ["Si", 0.1643, 0.0693, 0.5853], ["O", 0.0717, 0.5807, 0.8872], ["O", 0.495, 0.8932, 0.499], ["O", 0.4553, 0.9921, 0.2812], ["O", 0.139, 0.5072, 0.809], ["Si", 0.119, 0.2479, 0.6583], ["Si", 0.606, 0.3767, 0.286], ["O", 0.155, 0.1989, 0.7075], ["O", 0.2822, 0.5361, 0.8842], ["Zn", 0.1532, 0.7686, 0.8781], ["O", 0.1561, 0.7445, 0.4507], ["O", 0.6613, 0.4642, 0.7251], ["O", 0.1133, 0.8513, 0.3768], ["O", 0.3604, 0.2533, 0.458], ["O", 0.1595, 0.5298, 0.4156], ["Zn", 0.2856, 0.9063, 0.4153], ["O", 0.0225, 0.9908, 0.5568], ["Si", 0.2643, 0.2787, 0.7492], ["Zn", 0.742, 0.8769, 0.8781], ["Si", 0.5531, 0.3776, 0.7666], ["O", 0.5612, 0.1144, 0.5467], ["O", 0.6184, 0.677, 0.3555], ["O", 0.4051, 0.8024, 0.8731], ["O", 0.5238, 0.7012, 0.2712], ["O", 0.7769, 0.2196, 0.8289], ["Si", 0.8012, 0.4436, 0.3992], ["O", 0.6038, 0.2819, 0.7931], ["Si", 0.8822, 0.1822, 0.8547], ["O", 0.0908, 0.0578, 0.8758], ["Si", 0.5168, 0.7153, 0.3281], ["Si", 0.2889, 0.1106, 0.4872], ["O", 0.7066, 0.0214, 0.6703], ["Si", 0.8001, 0.8603, 0.4726], ["Si", 0.0262, 0.9005, 0.347], ["O", 0.2781, 0.427, 0.7535], ["O", 0.7933, 0.0569, 0.8907], ["O", 0.9018, 0.2531, 0.2918], ["Si", 0.3598, 0.5148, 0.6368], ["Si", 0.4371, 0.9773, 0.5266], ["Si", 0.5577, 0.4356, 0.5988], ["O", 0.8219, 0.0225, 0.5908], ["O", 0.4776, 0.8686, 0.7155], ["O", 0.3524, 0.4633, 0.4142], ["O", 0.857, 0.8145, 0.6161], ["O", 0.6646, 0.1511, 0.3373], ["O", 0.7602, 0.3694, 0.5397], ["O", 0.6817, 0.538, 0.2977], ["O", 0.8725, 0.6467, 0.6754], ["O", 0.4062, 0.6469, 0.8053], ["O", 0.6593, 0.8374, 0.4505], ["Si", 0.1236, 0.4822, 0.8688], ["O", 0.2107, 0.4103, 0.6565], ["Si", 0.5118, 0.7774, 0.4736], ["O", 0.9109, 0.0199, 0.4627], ["O", 0.5368, 0.4668, 0.8064], ["Si", 0.9263, 0.7907, 0.8068], ["O", 0.7602, 0.2166, 0.609], ["Si", 0.6371, 0.1604, 0.7975], ["O", 0.4032, 0.7219, 0.4304], ["O", 0.2067, 0.2009, 0.7988], ["O", 0.5143, 0.0892, 0.671], ["O", 0.8626, 0.4078, 0.3522], ["O", 0.4357, 0.0526, 0.385], ["Si", 0.3506, 0.7403, 0.6907], ["Si", 0.8666, 0.9158, 0.5744], ["O", 0.5354, 0.2864, 0.3342], ["O", 0.0144, 0.9464, 0.7901], ["O", 0.9076, 0.5093, 0.7438], ["O", 0.277, 0.4031, 0.5021], ["O", 0.4123, 0.6533, 0.6659], ["O", 0.9604, 0.8613, 0.2167], ["O", 0.9724, 0.6644, 0.5889], ["Si", 0.282, 0.3401, 0.4518], ["O", 0.5645, 0.2973, 0.6025], ["O", 0.8381, 0.6954, 0.7635], ["O", 0.7235, 0.3378, 0.2721], ["O", 0.4834, 0.6517, 0.5064], ["O", 0.8504, 0.7674, 0.4483], ["Zn", 0.338, 0.2216, 0.2258], ["Si", 0.0465, 0.0716, 0.4326], ["Zn", 0.1611, 0.7805, 0.601], ["Si", 0.8119, 0.1189, 0.631], ["O", 0.275, 0.1352, 0.5422], ["O", 0.2918, 0.9462, 0.8814], ["Zn", 0.0315, 0.5937, 0.7898], ["O", 0.7104, 0.5586, 0.6013], ["O", 0.1665, 0.1061, 0.2163], ["Si", 0.2743, 0.5544, 0.7737], ["Si", 0.7991, 0.2968, 0.3116], ["O", 0.925, 0.5175, 0.4356], ["Si", 0.4189, 0.6709, 0.8623], ["Si", 0.0433, 0.9986, 0.2477], ["O", 0.4957, 0.449, 0.5481], ["O", 0.5093, 0.03, 0.822], ["Si", 0.588, 0.0005, 0.3045], ["Si", 0.8587, 0.1292, 0.2537], ["O", 0.5492, 0.0474, 0.9121], ["O", 0.1439, 0.0187, 0.4585], ["Si", 0.7335, 0.637, 0.3445], ["O", 0.7495, 0.5474, 0.3856], ["Si", 0.8544, 0.6715, 0.6208], ["Si", 0.8208, 0.5757, 0.7267], ["O", 0.009, 0.3241, 0.8772], ["O", 0.6677, 0.2959, 0.4118], ["Zn", 0.3627, 0.9921, 0.6363], ["O", 0.5016, 0.3444, 0.244], ["O", 0.562, 0.8748, 0.3369], ["O", 0.8194, 0.7778, 0.8483], ["O", 0.2521, 0.6437, 0.7343], ["O", 0.5671, 0.6999, 0.8792], ["Zn", 0.9317, 0.5101, 0.5458], ["O", 0.3414, 0.5429, 0.5818], ["Zn", 0.6524, 0.6011, 0.8458], ["O", 0.0779, 0.5367, 0.5082], ["H", 0.3748, 0.9591, 0.3001], ["H", 0.5232, 0.6233, 0.2582], ["H", 0.8826, 0.7864, 0.231], ["H", 0.8357, 0.2293, 0.1883], ["H", 0.8386, 0.5226, 0.8796], ["H", 0.7119, 0.4092, 0.8533], ["H", 0.1684, 0.0467, 0.8817], ["H", 0.6391, 0.0593, 0.906]]}, "definitions": "The barrier for holes is the channel's valence edge less the insulator's, and that for electrons is the insulator's conduction edge less the channel's. By our own rule, the glass's valence edge passes over one filled level for every 20 anions, which in oxides usually puts it 0.2 to 0.7 eV under the highest, and with nitrogen can put it further. Its conduction edge passes over up to as many empty levels that are spread over fewer than ten atoms.", "run_times": ["r²SCAN and HSE06 on the channel in our DFT code, 2 runs (3 to 12 atoms): 24 to 45 s each on 16 vCPUs (AMD EPYC, Intel Xeon).", "melt, quench and vibrations of the glass with PET-MAD, 6 runs (112 atoms): 1,899 to 2,480 s each on 4 vCPUs (AMD EPYC).", "r²SCAN relaxation of the glass in our DFT code, 6 runs (112 atoms): 128 to 332 s each on 16 vCPUs (AMD EPYC).", "levels of the glass in our DFT code, once with HSE06 and twice with dielectric-dependent PBE0, 6 runs (112 atoms): 210 to 525 s each on 16 vCPUs (AMD EPYC, Intel Xeon).", "melt and quench of the film with PET-MAD, 16 runs (152 atoms): 908 to 1,952 s each on 4 vCPUs (AMD EPYC, Intel Xeon).", "relaxation of the sheet on the film with PET-MAD and D3, 16 runs (188 atoms): 293 to 1,693 s each on 4 vCPUs (AMD EPYC, Intel Xeon).", "r²SCAN+rVV10 relaxation of the stack in our DFT code, 16 runs (188 atoms): 81 to 198 s each on 16 vCPUs (AMD EPYC, Intel Xeon)."]}